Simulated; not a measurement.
{"formula": "C22H18Ag4N4O8", "space_group": "P-1", "property": "effective masses", "method": {"name": "r²SCAN+rVV10 without spin–orbit coupling or phonons, as the bare bands' conductivity masses, averaged over each edge's carriers at 300 K", "program": "The DFT code and BoltzTraP2 26.3.1"}, "notes": ["A carrier's mass is the harmonic mean over directions.", "The distance to the next band is the least at one k-point, among the states within 0.1 eV of the edge.", "Values are capped at 50 mₑ. A heavier mass is only rough, and the interpolation's noise can make it far too light.", "Coordinates of k are in the reciprocal axes of the conventional cell.", "The remaining notes are on the crystal's structure and ground state.", "r²SCAN+rVV10 puts Cu's and Ag's filled d levels too high, so such a compound's gap is typically 0.6 to 1.1 eV too narrow, and can close."], "caution": "Some of these results are doubtful; see the notes after them.", "structure": {"cell": {"a": 6.262, "b": 9.057, "c": 10.634, "alpha": 64.05, "beta": 81.54, "gamma": 83.21}, "sites": [["Ag", "2i", 0.1539, 0.133, 0.2656], ["Ag", "2i", 0.2861, 0.0095, 0.6351], ["C", "2i", 0.1874, 0.7561, 0.5206], ["C", "2i", 0.2075, 0.4034, 0.9232], ["C", "2i", 0.2279, 0.2321, 0.9368], ["C", "2i", 0.2416, 0.9515, 0.0718], ["C", "2i", 0.2576, 0.2018, 0.8174], ["C", "2i", 0.2739, 0.9218, 0.9525], ["C", "2i", 0.2998, 0.7542, 0.9579], ["C", "2i", 0.3129, 0.5412, 0.4359], ["C", "2i", 0.3563, 0.6279, 0.5092], ["C", "2i", 0.3785, 0.3262, 0.3493], ["C", "2i", 0.4518, 0.4136, 0.4261], ["O", "2i", 0.0861, 0.8378, 0.4151], ["O", "2i", 0.1588, 0.7664, 0.6368], ["O", "2i", 0.2959, 0.4111, 0.2382], ["O", "2i", 0.3934, 0.1687, 0.4047], ["N", "2i", 0.2183, 0.1039, 0.0644], ["N", "2i", 0.2797, 0.0504, 0.8249], ["H", "2i", 0.0777, 0.4752, 0.8593], ["H", "2i", 0.175, 0.7393, 0.9028], ["H", "2i", 0.1782, 0.4041, 0.0266], ["H", "2i", 0.1637, 0.5724, 0.3869], ["H", "2i", 0.2318, 0.8513, 0.1768], ["H", "2i", 0.2627, 0.3033, 0.7132], ["H", "2i", 0.2906, 0.6579, 0.0652], ["H", "2i", 0.3564, 0.4653, 0.8695], ["H", "2i", 0.4547, 0.7378, 0.901]], "relaxed_in": "r²SCAN+rVV10", "starting_structure": "a measured one from the Crystallography Open Database"}, "values": {"electron_mass_mₑ": 11, "electron_masses_by_direction_mₑ": {"along a": 4.0, "at 11° from [011]": "over 50", "at 4° from [01−1]": "over 50"}, "electron_density_of_states_mass_mₑ": 10, "effective_density_of_conduction_states_at_300_K_per_cm3": 8.5e+20, "conduction_bottom_at": "zone-boundary point k = (0, 0, 0.5)", "distance_to_the_next_conduction_band_eV": 0.38, "hole_mass_mₑ": 8.0, "hole_masses_by_direction_mₑ": {"at 10° from [1−1−1]": 4.0, "at 18° from [01−1]": 13, "at 25° from [110]": 21}, "hole_density_of_states_mass_mₑ": 9.6, "effective_density_of_valence_states_at_300_K_per_cm3": 7.5e+20, "valence_top_at": "near k = (−0.19, 0.31, 0.39)", "distance_to_the_next_valence_band_eV": 0.01}, "ground_state": {"method": "r²SCAN+rVV10", "program": "dft", "energy_above_hull_meV_per_atom": 245, "magnetic_order": "none"}, "notes_on_the_results": {"notes": ["Electrons, whose edge lies at the zone-boundary point k = (0, 0, 0.5): 3.96 mₑ along a, 74 at 11° from [011] and 280 at 4° from [01−1], with a harmonic mean of 11.1. Their density-of-states mass, with all bands and valleys, is 10.4 mₑ. At the edge's own wavevector, the next band lies 0.68 eV higher. Among the states within 0.1 eV of the edge, that vertical distance falls to about 0.38 eV."], "on_the_method": {"known_error": "We have no test on bands as narrow as its electrons' and holes', whose masses depend strongly on the functional, and whose real carriers often hop as small polarons."}}, "run_times": {"this_property": ["r²SCAN+rVV10 single point with band energies, 6 runs (56 atoms, 24 k-points): from 9 s (bands at 1 k-point) to 60 s (bands at 320 k-points) on 16 vCPUs (AMD EPYC), summing to 4.0 min.", "BoltzTraP2, band interpolation and Boltzmann transport (56 atoms, 8 bands, 586 irreducible k-points): 7 s on 4 vCPUs (AMD EPYC).", "Together these used 65 vCPU-minutes."]}}